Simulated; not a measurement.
{"formula": "AgFeS2", "space_group": "I-42d", "property": "magnetic ground state among collinear orders", "method": {"name": "r²SCAN", "program": "dft", "known_error": "On insulators without a U in our tests, it told rightly whether a magnet has a net moment or is an antiferromagnet in 124 of 135, missed measured ordered moments by 0.4 μB on average, and gave an order to 9 of 22 that really have none. Its competing phases and elements may have used one too. Put on one zero, their energies agreed within 0.13 meV per atom in nine of ten, but about one magnetic run in fifty ended in another state."}, "notes": ["The moments are spins alone, and a site's is that within a sphere whose radius is about 0.4 of its atom's shortest bond.", "r²SCAN's large moments can open a gap in a chalcogenide or pnictide of Fe, Co or Ni that is really a metal, as FeSe is, though a real gap may also be over twice as wide."], "caution": "Some of these results are doubtful; see the notes after them.", "values": {"magnetic_order": "antiferromagnetic", "kind_of_order_is_decided_in_this_method": true, "net_moment_μB_per_formula_unit": 0.0, "site_moments_μB": {"Fe": [3.39, -3.39]}, "list_of_orders": [{"order": "the ground state's order (spins opposed in all of the Fe–Fe pairs at 3.88 Å and none at 5.68 Å)", "energy_meV_per_magnetic_atom": -445}, {"order": "spins opposed in 3/4 of the Fe–Fe pairs at 3.88 Å and half at 5.68 Å", "energy_meV_per_magnetic_atom": -367}, {"order": "spins opposed in half of the Fe–Fe pairs at 3.88 Å and none at 5.68 Å", "energy_meV_per_magnetic_atom": -270}, {"order": "spins opposed in half of the Fe–Fe pairs at 3.88 Å and all at 5.68 Å", "energy_meV_per_magnetic_atom": -265}, {"order": "parallel spins", "energy_meV_per_magnetic_atom": 0}]}, "structure": {"cell": {"a": 5.653, "c": 10.398}, "sites": [["Ag", "4a", 0, 0, 0], ["Fe", "4b", 0, 0, 0.5], ["S", "8d", 0.2947, 0.25, 0.125]], "relaxed_in": "r²SCAN", "starting_structure": "a measured one from the Crystallography Open Database"}, "ground_state": {"method": "r²SCAN", "program": "dft", "energy_above_hull_meV_per_atom": 0}, "notes_on_the_results": {"notes": ["By their coarse meshes of k-points, the list's energies can be several meV off.", "Spins are opposed in all of the Fe–Fe pairs at 3.84 Å. The spins form alternating (001) layers, 2.6 Å apart.", "This is the lowest state found from 11 collinear starts. The list's distances and energies, per Fe, are from rougher runs with fewer k-points, on the structure relaxed from parallel spins. With the two compared states relaxed and with the full k-points, this state lies 484 meV per Fe below parallel spins. The list leaves out further states, from −167 up. In the list, the state at 0 is a metal."]}}